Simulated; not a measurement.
{"formula": "BaCu2H4", "space_group": "Cc", "property": "spin–orbit splittings at the band edges", "method": {"name": "r²SCAN with spin–orbit coupling", "program": "dft", "known_error": "In our tests on 11 semiconductors with no atom heavier than tellurium, r²SCAN's split-off energies were typically 5% under the measured ones (in Carrier and Wei, arXiv:cond-mat/0403409), while its gaps are usually too narrow, and its spin splittings have had only one test against measurement (Sakano et al., arXiv:1205.3005)."}, "notes": ["The bands, and so the gap, were made self-consistent with spin–orbit coupling, with no atom moved.", "Coordinates of k are in the reciprocal axes of the conventional cell.", "The remaining notes are on the crystal's structure and ground state.", "The gap in r²SCAN is typically 20 to 30% too narrow, by our tests."], "structure": {"cell": {"a": 6.752, "b": 12.732, "c": 5.157, "beta": 126.46}, "sites": [["Ba", "4a", 0, 0.1375, 0], ["Cu", "4a", 0.0218, 0.4925, 0.0821], ["Cu", "4a", 0.3925, 0.169, 0.7926], ["H", "4a", 0.1378, 0.2502, 0.581], ["H", "4a", 0.2195, 0.4858, 0.9825], ["H", "4a", 0.2686, 0.0628, 0.8402], ["H", "4a", 0.4715, 0.1449, 0.548]], "relaxed_in": "r²SCAN", "starting_structure": "a calculated one from the Alexandria database"}, "values": {"r²SCAN_gap_without_the_coupling_eV": 1.48, "r²SCAN_gap_with_the_coupling_eV": 1.46, "valence_top_at": "near k = (0.43, 0.01, −0.31)", "conduction_bottom_at": "near k = (0.13, 0.96, 0.08)", "valence_spin_splitting_meV": 33, "conduction_spin_splitting_meV": 3}, "ground_state": {"method": "r²SCAN", "program": "dft", "energy_above_hull_meV_per_atom": 48, "magnetic_order": "none"}, "notes_on_the_results": {"notes": ["Without the coupling, neither edge is a threefold level that lies clear of the other bands, so no split-off energy is given.", "Spins at the valence edge: the band's two branches lie 33 meV apart, with their spins along [0 1 0]. The edge is a valley away from the k-points at which time reversal makes them meet, so it has no linear coefficient. Of such points the band comes nearest to the edge at the zone-boundary point k = (0.5, 0.5, −0.5), 163 meV lower, near which its branches part by 2αk, with α of 0.12 eV Å roughly along [1 0 3] and next to nothing across it.", "Spins at the conduction edge: the band's two branches lie 2.6 meV apart. The edge is a valley away from the k-points at which time reversal makes them meet, so it has no linear coefficient. Of such points the band comes nearest to the edge at the zone-boundary point k = (0, 1, 0), 108 meV higher, near which its branches part by 2αk, with α of 0.06 eV Å along [0 1 0], 0.05 roughly along [1 0 2], and next to nothing at right angles to both."]}, "run_times": {"this_property": ["r²SCAN+SOC single point with band energies (14 atoms, 63 k-points, with a search for the band edges over many further k-points): 42 s on 16 vCPUs (Intel Xeon)."]}}